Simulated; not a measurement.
{"formula": "CsCaTiBr6", "space_group": "C2", "property": "refractive index and optical absorption", "method": {"name": "r²SCAN+U+rVV10 by independent particles, moved to HSE06's gap, without excitons, local fields, phonons or spin–orbit coupling", "program": "dft", "known_error": "We have no test on magnets, and in our tests on 54 other crystals with direct gaps over 1.2 eV, it missed the refractive index measured below the gap by 3% on average."}, "notes": ["In a magnet one shift for all transitions is crude, and those within an ion's own shell, which colour many such crystals, are missing.", "The onsets share the error of HSE06's gap. In our tests on 44 magnetic insulators of 3d metals, HSE06 missed the measured gap, mostly an edge of absorption, by 0.7 eV on average, and was usually too wide.", "Coordinates of k are in the reciprocal axes of the conventional cell.", "The remaining notes are on the crystal's structure and ground state.", "The crystal's structure is within 0.1 Å of space group P312.", "In our tests on five chlorides and bromides, the gap in r²SCAN with a U was up to 1.5 eV too narrow.", "r²SCAN+U+rVV10 can choose the wrong magnetic order, or give one to a crystal that really has none.", "A U can give moments to a compound with one d electron that really has none, as it does the metal SrVO₃, and VO₂, whose ions really pair.", "With a U, an order of the d orbitals can distort a crystal far more than it really does."], "caution": "Some of these results are doubtful; see the notes after them.", "values": {"refractive_index_at_long_wavelengths": 1.74, "electronic_permittivity": 3.02, "refractive_index_at_589_nm": 1.78, "refractive_index_at_589_nm_by_polarisation": {"at 30° from c": 1.77, "at 31° from a": 1.78, "along b": 1.8}, "birefringence_at_long_wavelengths": 0.026, "birefringence_at_589_nm": 0.035, "abbe_number": null, "onset_of_direct_absorption_at_1_per_μm_eV": 2.82, "onset_above_band_gap_eV": 0.16, "onset_of_direct_absorption_at_10_per_μm_eV": 4.05, "direct_absorption_at_589_nm_per_μm": 0, "efficiency_of_an_ideal_solar_cell_0.5_μm_thick_by_direct_absorption_percent": 1.9}, "structure": {"cell": {"a": 7.116, "b": 12.206, "c": 7.987, "beta": 90.39}, "sites": [["Cs", "2a", 0, 0, 0], ["Ca", "2b", 0, 0.6682, 0.5], ["Ti", "2b", 0, 0.3324, 0.5], ["Br", "4c", 0.1369, 0.4863, 0.6924], ["Br", "4c", 0.1623, 0.1903, 0.6933], ["Br", "4c", 0.2033, 0.8263, 0.6932]], "relaxed_in": "r²SCAN+U+rVV10 (U = 1.4 eV on Ti)", "starting_structure": "a calculated one from the Alexandria database"}, "ground_state": {"method": "r²SCAN+U+rVV10", "program": "dft", "energy_above_hull_meV_per_atom": 55, "magnetic_order": "ferromagnetic", "kind_of_order_is_decided_in_this_method": false}, "notes_on_the_results": {"notes": ["Every transition is moved up by 0.94 eV, which makes the least direct gap 2.66 eV, as in HSE06. That is also its band gap.", "The transition across r²SCAN+U+rVV10's least direct gap, at the zone-boundary point k = (0, 1, 0), is forbidden or nearly so: its Kane energy 2|p|²/m is under 0.01 eV. No transition at that point up to 3.0 eV higher has a mean Kane energy of 1 eV.", "Some polarisation reaches 1 per μm at 2.79 eV, but from 2.92 to 3.71 eV none does, and only at 3.94 eV do they all. The first polarisation lies along b and the last at 13° from c, 90° apart. In between, the strongest absorption falls back to 0.00 per μm, at 3.14 eV.", "Up to 10 eV, the mean ε₂, smoothed by 0.1 eV, has 5 peaks, of which the lowest in energy and the most prominent are 1.5 at 4.7 eV, 2.0 at 6.2 eV, 3.5 at 7.6 eV and 3.3 at 9.4 eV.", "The mean index rises by 0.0397 from 656 to 486 nm, for an Abbe number of 19.8, which doesn't count, since the crystal absorbs at or near those wavelengths.", "Sunlight (AM1.5G) offers 4.4 mA/cm² above the band gap of 2.66 eV, of which a film 500 nm thick on a mirror, with no reflection at its front, absorbs 0.9. With only the radiative loss of a perfect absorber with that gap, a film's efficiency would be 1.9%.", "A weaker band lies below the main absorption, and the onset at 1 per μm may be either's.", "The remaining notes are on the crystal's structure and ground state.", "The crystal's relaxation began in space group P312 with 9 atoms in the primitive cell, and didn't keep that symmetry.", "The magnetic order is undecided, since the lowest states are too close to rank with confidence. The spins lie 7.1 Å or more apart and hardly couple, so they would be paramagnetic at all but the lowest temperatures."]}, "run_times": {"this_property": ["HSE06 single point with band energies (9 atoms, 3×3×3 k-mesh, bands at 5 k-points, spin-polarised): 67 s on 16 vCPUs (Intel Xeon).", "r²SCAN+U+rVV10 single point with independent-particle optics (9 atoms, 108 k-points, 106 bands, k·p interpolation between the k-points, spin-polarised): 92 s on 16 vCPUs (Intel Xeon).", "r²SCAN+U+rVV10 single point with independent-particle optics (9 atoms, 108 k-points, 1 k-point for the optics, 30 empty bands, spin-polarised): 74 s on 16 vCPUs (Intel Xeon).", "Together these used 62 vCPU-minutes."]}}